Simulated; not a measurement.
{"material": "amorphous SiO₂/largely crystalline HfO₂ with an oxide layer of Ge", "family": "dipole layers between amorphous silica and largely crystalline hafnia", "design": {"dopant": "Ge", "codopant": null, "share": 50}, "added_cations_1e14_per_cm2": {"Ge": 7.26}, "method": "Learned potentials made this structure. NEP89 quenched the two films, and PET-MAD relaxed them, and then, with every mass set to 25 u, melted the middle of the stack at 5000 K, held it at 3200 K for 4.5 ps, cooled it to 1400 K in 9 ps and then to 100 K, and relaxed it. r²SCAN at 500 eV (PAW, Γ point, dipole correction) then relaxed it for up to 12 steps, towards 0.12 eV/Å. Atoms tagged 0 stayed where the potentials put them, and those tagged 2 moved as one body. The undoped stacks' and crystalline oxides' values were calculated beforehand in the DFT code, with the same PAW files. A threshold shift is the vacuum step of a blank, which is the same stack with a layer of HfO₂, less this stack's.", "check_against_measurements": "This method missed its check: for six elements, differences between mean shifts were 0.32 V off, where 0.25 was allowed and predicting no change gives 0.44. That supports a large change's direction, and not its size. The other quantities are unchecked. No measured shift was compared for Ge.", "limits": "There is no silicon channel, gate metal or fixed charge, and the layer was put at the interface by hand. The potentials have no explicit long-range electrostatics. PET-MAD's energies favour large dipoles more than r²SCAN's do, so it probably exaggerates differences between layers. The slab's free faces can set its gap. The melt's height is fixed by an assumed volume for each oxide, which the added thickness mostly repeats.", "note": "This is one small glass. Its step scatters from glass to glass by 0.6 to 1.2 V, depending on the layer, so only the mean of many is a prediction. A state's shares are as the DFT code divides it among the atoms, and another division would give other shares.", "zero_of_the_shifts": "The blank only adds HfO₂ to HfO₂, which should shift nothing, yet its vacuum step lies 0.26 ± 0.05 V from that of the stack with no layer, for an unknown cause. So the zero of these shifts is unsure by about that much, and those from the blank were mostly more negative than the measured ones.", "threshold_shift_of_all_cells_V": {"mean": 0.011, "standard_error": 0.078, "cells": 122, "mean_from_the_stack_with_no_layer": 0.277}, "r2SCAN": {"vacuum_step_hafnia_less_silica_eV": -3.64, "slab_gap_eV": 1.628, "highest_filled_state_shares": {"O": 0.95, "Si": 0.05, "Hf": 0.0, "Ge": 0.0}, "lowest_empty_state_shares": {"O": 0.5, "Si": 0.0, "Hf": 0.33, "Ge": 0.17}, "threshold_shift_V": 3.186, "largest_force_left_eV_per_angstrom": 0.111, "dopants": {"Ge": {"effective_coordination_number": 4.05, "oxygen_bond_angstrom": 1.766, "share_of_its_oxygens_on_Si": 0.26, "share_of_its_oxygens_on_Hf": 0.56}}, "Si_O_Si_bridges": 44, "oxygens_on_one_Si": 9, "O_O_bonds": 0}, "structure_from_the_learned_potentials": {"cell_angstrom": [10.5, 10.5, 29.0], "elements": "O O Si Si Si O O O Si O O Si O O Si O Si O Si Si O O O O O Si O Si O O O O Si O Si Si O O Si O O O O Si O O O O O O Si O O Si O O O O O O Si O Si O Si Si O O O Si Si O O O O O O O Hf O O Hf O Hf O Hf Hf O Hf O Hf Hf O O Hf O O O Hf O O O O O O Hf O O Hf O O Hf O O Hf O Hf O Hf O Hf Hf Hf O Hf O Hf O O O Hf O O O O O O O O O Hf O O Hf O O Ge O O O Ge O O O Ge O Ge O O O O Ge O O Ge Ge Ge O", "tags": "111000111001100110111010000111100000001000100111101011110011111010111000221111211121221112211211222122211221112111112111122122111212121122111112111111111111111111111111", "positions_angstrom": [[5.595, 8.8, 9.951], [9.579, 0.672, 10.52], [0.428, 6.167, 10.749], [5.177, 0.056, 6.742], [10.236, 8.836, 7.128], [8.065, 0.122, 8.441], [1.596, 0.098, 10.079], [3.038, 8.249, 10.631], [3.251, 10.269, 13.187], [1.141, 4.42, 7.522], [4.697, 5.555, 5.562], [0.93, 3.338, 11.324], [4.371, 10.334, 12.05], [2.021, 5.082, 5.157], [1.091, 3.98, 5.955], [1.418, 6.673, 11.939], [4.6, 7.774, 10.627], [6.965, 6.523, 6.705], [0.106, 9.96, 10.113], [4.801, 4.853, 9.347], [1.17, 6.358, 9.314], [5.476, 10.496, 8.305], [7.843, 6.753, 9.046], [4.266, 1.364, 6.343], [8.49, 2.088, 6.712], [3.159, 6.142, 5.687], [2.283, 10.496, 5.372], [6.722, 10.018, 9.414], [0.062, 4.614, 10.906], [1.48, 2.646, 9.987], [3.2, 4.574, 9.13], [9.384, 10.019, 6.332], [2.674, 8.983, 5.885], [4.204, 9.258, 6.463], [2.622, 1.268, 6.355], [8.585, 3.684, 6.369], [8.774, 4.814, 7.549], [2.877, 6.382, 7.275], [2.35, 1.36, 9.493], [6.706, 0.15, 6.136], [2.934, 7.616, 5.004], [1.292, 8.655, 6.717], [0.498, 9.006, 11.395], [8.154, 0.487, 6.863], [1.854, 2.555, 5.777], [7.934, 9.08, 10.282], [3.836, 1.525, 10.131], [4.877, 7.406, 12.211], [5.54, 3.812, 10.35], [9.471, 7.399, 6.935], [4.985, 1.054, 11.178], [7.084, 4.106, 5.778], [7.339, 6.862, 11.692], [8.999, 1.594, 11.708], [7.969, 2.833, 11.409], [4.837, 6.369, 9.862], [10.009, 3.853, 5.522], [5.543, 4.683, 7.925], [2.528, 8.824, 13.168], [9.62, 7.034, 10.779], [8.131, 7.504, 10.444], [6.444, 7.033, 14.269], [1.882, 8.223, 11.78], [2.164, 1.002, 7.915], [6.154, 6.575, 12.729], [2.068, 5.464, 8.338], [10.385, 2.37, 12.203], [6.408, 0.709, 10.545], [5.208, 2.16, 16.337], [8.352, 6.4, 7.568], [6.032, 5.204, 6.452], [10.206, 9.215, 8.709], [9.376, 3.277, 22.352], [1.87, 10.138, 21.733], [9.605, 10.45, 17.949], [1.937, 3.62, 12.541], [3.957, 0.279, 17.697], [2.239, 3.27, 18.042], [3.312, 8.538, 22.182], [9.979, 6.585, 18.096], [7.728, 4.37, 20.395], [8.655, 8.387, 18.398], [9.954, 8.622, 23.997], [5.896, 3.691, 21.141], [1.9, 1.543, 23.658], [3.081, 1.502, 21.995], [6.174, 1.56, 14.728], [5.03, 5.68, 21.129], [1.275, 2.434, 13.991], [4.13, 3.32, 22.148], [8.687, 1.359, 22.147], [0.432, 10.496, 20.008], [8.66, 5.786, 15.433], [6.811, 4.694, 22.892], [5.894, 0.011, 21.004], [3.289, 8.658, 16.422], [9.766, 6.972, 22.111], [7.213, 7.685, 23.923], [5.938, 6.558, 22.971], [10.201, 3.146, 15.01], [9.881, 10.113, 21.857], [1.505, 3.494, 21.858], [1.981, 8.59, 23.812], [6.802, 1.954, 21.58], [7.521, 9.073, 19.966], [0.627, 6.864, 23.572], [1.724, 6.753, 21.873], [1.731, 1.604, 20.244], [6.062, 7.487, 19.982], [2.574, 5.086, 19.968], [1.893, 4.969, 23.881], [4.962, 1.942, 18.273], [9.998, 3.273, 18.5], [7.927, 1.796, 16.151], [8.439, 3.77, 15.422], [4.179, 0.159, 14.569], [8.72, 5.181, 22.113], [7.543, 6.693, 18.815], [1.106, 3.428, 19.701], [1.145, 5.38, 16.086], [0.942, 6.929, 19.985], [3.024, 5.114, 22.173], [0.512, 3.326, 23.552], [7.893, 8.269, 16.604], [8.383, 8.481, 22.518], [9.896, 1.361, 23.84], [3.375, 8.778, 18.44], [10.326, 5.15, 20.297], [4.578, 6.891, 18.732], [7.38, 10.275, 22.516], [8.497, 1.83, 18.027], [9.917, 5.152, 23.893], [10.264, 8.499, 19.794], [5.397, 8.329, 21.735], [7.432, 6.847, 21.517], [2.664, 8.21, 20.296], [3.942, 6.705, 23.233], [4.308, 10.462, 22.42], [1.753, 0.596, 15.95], [6.752, 1.332, 18.822], [8.73, 5.006, 18.779], [0.289, 8.349, 16.235], [4.542, 1.449, 20.322], [0.688, 10.211, 23.446], [2.673, 3.17, 15.195], [9.954, 0.174, 15.263], [6.396, 3.513, 11.874], [1.984, 7.052, 18.211], [2.112, 0.866, 13.142], [9.392, 1.346, 20.172], [3.346, 10.364, 16.087], [7.163, 3.158, 14.07], [5.961, 4.961, 12.737], [8.525, 0.698, 12.956], [0.822, 6.856, 16.904], [5.069, 9.283, 19.479], [8.615, 10.081, 14.302], [7.824, 3.879, 17.466], [3.792, 5.114, 17.027], [6.941, 10.267, 14.789], [8.87, 8.379, 13.988], [0.438, 10.092, 16.656], [1.518, 9.87, 18.302], [5.03, 3.88, 19.178], [3.957, 5.252, 18.76], [2.402, 4.18, 16.52], [7.953, 7.343, 15.083], [5.4, 2.105, 12.458]]}, "structure_after_r2SCAN": {"cell_angstrom": [10.5, 10.5, 29.0], "elements": "O O Si Si Si O O O Si O O Si O O Si O Si O Si Si O O O O O Si O Si O O O O Si O Si Si O O Si O O O O Si O O O O O O Si O O Si O O O O O O Si O Si O Si Si O O O Si Si O O O O O O O Hf O O Hf O Hf O Hf Hf O Hf O Hf Hf O O Hf O O O Hf O O O O O O Hf O O Hf O O Hf O O Hf O Hf O Hf O Hf Hf Hf O Hf O Hf O O O Hf O O O O O O O O O Hf O O Hf O O Ge O O O Ge O O O Ge O Ge O O O O Ge O O Ge Ge Ge O", "tags": "111000111001100110111010000111100000001000100111101011110011111010111000221111211121221112211211222122211221112111112111122122111212121122111112111111111111111111111111", "positions_angstrom": [[5.563, 8.8, 9.95], [9.556, 0.632, 10.529], [0.396, 6.148, 10.732], [5.177, 0.056, 6.742], [10.236, 8.836, 7.128], [8.065, 0.122, 8.441], [1.588, 0.09, 10.096], [3.015, 8.207, 10.616], [3.21, 10.223, 13.127], [1.141, 4.42, 7.522], [4.697, 5.555, 5.562], [0.885, 3.322, 11.289], [4.342, 10.305, 12.014], [2.021, 5.082, 5.157], [1.091, 3.98, 5.955], [1.388, 6.632, 11.935], [4.586, 7.757, 10.611], [6.965, 6.523, 6.705], [0.104, 9.941, 10.11], [4.786, 4.846, 9.328], [1.152, 6.35, 9.312], [5.476, 10.496, 8.305], [7.836, 6.734, 9.049], [4.266, 1.364, 6.343], [8.49, 2.088, 6.712], [3.159, 6.142, 5.687], [2.283, 10.496, 5.372], [6.716, 10.004, 9.393], [0.016, 4.598, 10.897], [1.443, 2.632, 9.964], [3.183, 4.579, 9.154], [9.384, 10.019, 6.332], [2.674, 8.983, 5.885], [4.204, 9.258, 6.463], [2.622, 1.268, 6.355], [8.585, 3.684, 6.369], [8.774, 4.814, 7.549], [2.877, 6.382, 7.275], [2.325, 1.351, 9.483], [6.706, 0.15, 6.136], [2.934, 7.616, 5.004], [1.292, 8.655, 6.717], [0.487, 8.981, 11.39], [8.154, 0.487, 6.863], [1.854, 2.555, 5.777], [7.905, 9.058, 10.287], [3.806, 1.525, 10.134], [4.846, 7.392, 12.207], [5.515, 3.77, 10.309], [9.471, 7.399, 6.935], [4.961, 1.022, 11.143], [7.084, 4.106, 5.778], [7.315, 6.825, 11.697], [8.951, 1.569, 11.678], [7.932, 2.817, 11.408], [4.86, 6.346, 9.874], [10.009, 3.853, 5.522], [5.543, 4.683, 7.925], [2.5, 8.776, 13.153], [9.594, 7.02, 10.8], [8.105, 7.484, 10.444], [6.386, 6.947, 14.263], [1.859, 8.175, 11.757], [2.164, 1.002, 7.915], [6.107, 6.529, 12.7], [2.068, 5.464, 8.338], [10.332, 2.357, 12.178], [6.4, 0.689, 10.544], [5.181, 2.117, 16.278], [8.352, 6.4, 7.568], [6.032, 5.204, 6.452], [10.206, 9.215, 8.709], [9.311, 3.216, 22.284], [1.805, 10.077, 21.665], [9.554, 10.405, 17.922], [1.898, 3.588, 12.511], [3.906, 0.207, 17.612], [2.203, 3.218, 17.981], [3.247, 8.477, 22.114], [9.97, 6.486, 18.053], [7.67, 4.307, 20.333], [8.634, 8.309, 18.314], [9.889, 8.56, 23.928], [5.833, 3.627, 21.067], [1.835, 1.482, 23.59], [3.016, 1.44, 21.927], [6.126, 1.512, 14.64], [4.97, 5.617, 21.08], [1.217, 2.388, 13.919], [4.064, 3.259, 22.08], [8.622, 1.298, 22.079], [0.347, 10.434, 19.931], [8.64, 5.732, 15.429], [6.746, 4.633, 22.824], [5.83, -0.026, 20.917], [3.179, 8.584, 16.362], [9.702, 6.91, 22.043], [7.148, 7.624, 23.855], [5.873, 6.497, 22.903], [10.178, 3.081, 15.016], [9.816, 10.052, 21.789], [1.44, 3.432, 21.79], [1.916, 8.528, 23.744], [6.735, 1.9, 21.534], [7.474, 9.021, 19.883], [0.562, 6.803, 23.504], [1.659, 6.692, 21.805], [1.641, 1.54, 20.177], [6.02, 7.449, 19.912], [2.517, 5.049, 19.891], [1.828, 4.908, 23.813], [4.861, 1.898, 18.176], [9.946, 3.19, 18.456], [7.89, 1.725, 16.119], [8.412, 3.707, 15.384], [4.125, 0.106, 14.523], [8.655, 5.12, 22.045], [7.527, 6.635, 18.79], [1.048, 3.367, 19.627], [1.118, 5.314, 16.014], [0.906, 6.853, 19.897], [2.959, 5.053, 22.104], [0.447, 3.265, 23.484], [7.814, 8.18, 16.566], [8.318, 8.42, 22.45], [9.831, 1.3, 23.772], [3.321, 8.722, 18.37], [10.269, 5.083, 20.252], [4.544, 6.834, 18.666], [7.315, 10.214, 22.448], [8.405, 1.773, 17.979], [9.852, 5.091, 23.825], [10.225, 8.421, 19.754], [5.332, 8.268, 21.666], [7.365, 6.796, 21.456], [2.62, 8.143, 20.228], [3.877, 6.644, 23.165], [4.243, 10.401, 22.352], [1.688, 0.535, 15.916], [6.643, 1.292, 18.773], [8.681, 4.939, 18.716], [0.149, 8.284, 16.268], [4.453, 1.399, 20.264], [0.623, 10.15, 23.378], [2.645, 3.073, 15.138], [9.887, 0.092, 15.211], [6.349, 3.491, 11.817], [1.954, 6.99, 18.132], [2.068, 0.816, 13.115], [9.304, 1.282, 20.125], [3.271, 10.283, 16.009], [7.126, 3.118, 14.058], [5.911, 4.915, 12.714], [8.455, 0.692, 12.944], [0.788, 6.786, 16.826], [5.015, 9.242, 19.411], [8.548, 10.018, 14.238], [7.769, 3.809, 17.431], [3.758, 5.046, 16.952], [6.883, 10.213, 14.748], [8.818, 8.314, 13.95], [0.365, 10.042, 16.597], [1.454, 9.804, 18.26], [4.962, 3.835, 19.123], [3.898, 5.205, 18.679], [2.374, 4.109, 16.434], [7.902, 7.266, 15.037], [5.375, 2.072, 12.437]]}, "run_times": ["melt and quench of 2 cells with the learned potential PET-MAD, 64 runs (168 atoms): 2,081 to 5,471 s each on 4 vCPUs (AMD EPYC, Intel Xeon).", "r²SCAN relaxation, 127 runs (168 atoms): 105 to 749 s each on 16 vCPUs (AMD EPYC, Intel Xeon).", "HSE06 single point, 4 runs (168 atoms): 431 to 1,491 s each on 16 vCPUs (AMD EPYC, Intel Xeon)."]}